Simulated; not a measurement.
{"formula": "ZnCrSnF6", "space_group": "Cc", "property": "refractive index and optical absorption", "method": {"name": "r²SCAN+U by independent particles, moved to HSE06's gap, without excitons, local fields, phonons or spin–orbit coupling", "program": "dft", "known_error": "We have no test on magnets, and in our tests on 54 other crystals with direct gaps over 1.2 eV, it missed the refractive index measured below the gap by 3% on average."}, "notes": ["In a magnet one shift for all transitions is crude, and those within an ion's own shell, which colour many such crystals, are missing.", "The onsets share the error of HSE06's gap. In our tests on 44 magnetic insulators of 3d metals, HSE06 missed the measured gap, mostly an edge of absorption, by 0.7 eV on average, and was usually too wide.", "Coordinates of k are in the reciprocal axes of the conventional cell.", "The remaining notes are on the crystal's structure and ground state.", "In our tests on five chlorides and bromides, the gap in r²SCAN with a U was up to 1.5 eV too narrow. We have tested no fluoride, whose gap may be several eV too narrow.", "r²SCAN+U can choose the wrong magnetic order, or give one to a crystal that really has none.", "With a U, an order of the d orbitals can distort a crystal far more than it really does."], "caution": "The crystal's structure or ground state is in some doubt; see the notes after the results.", "structure": {"cell": {"a": 5.248, "b": 10.668, "c": 9.933, "beta": 94.32}, "sites": [["Zn", "4a", 0, 0.1371, 0], ["Cr", "4a", 0.016, 0.1646, 0.4784], ["Sn", "4a", 0.0187, 0.496, 0.2301], ["F", "4a", 0.172, 0.0091, 0.4158], ["F", "4a", 0.1947, 0.3692, 0.8655], ["F", "4a", 0.2281, 0.3589, 0.3506], ["F", "4a", 0.3374, 0.2167, 0.5781], ["F", "4a", 0.3414, 0.1951, 0.0593], ["F", "4a", 0.363, 0.4893, 0.6248]], "relaxed_in": "r²SCAN+U (U = 1 eV on Cr)", "starting_structure": "a calculated one from the Alexandria database"}, "values": {"refractive_index_at_long_wavelengths": 1.61, "electronic_permittivity": 2.58, "refractive_index_at_589_nm": 1.63, "refractive_index_at_589_nm_by_polarisation": {"at 42° from a": 1.62, "at 37° from c": 1.63, "along b": 1.64}, "birefringence_at_long_wavelengths": 0.011, "birefringence_at_589_nm": 0.014, "abbe_number": 33, "onset_of_direct_absorption_at_1_per_μm_eV": 4.09, "onset_above_band_gap_eV": 0.23, "onset_of_direct_absorption_at_10_per_μm_eV": 5.93, "direct_absorption_at_589_nm_per_μm": 0, "efficiency_of_an_ideal_solar_cell_0.5_μm_thick_by_direct_absorption_percent": 0.0}, "ground_state": {"method": "r²SCAN+U", "program": "dft", "energy_above_hull_meV_per_atom": 106, "magnetic_order": "ferromagnetic", "kind_of_order_is_decided_in_this_method": false}, "notes_on_the_results": {"notes": ["Every transition is moved up by 1.31 eV, which makes the least direct gap 3.86 eV, as in HSE06. That is also its band gap.", "The transition across r²SCAN+U's least direct gap, at the zone-boundary point k = (0, 1, 0), is weak: its Kane energy 2|p|²/m is 0.07 eV, as a mean over polarisations. The first transition at that point whose mean Kane energy is 1 eV or more lies 2.16 eV higher.", "Some polarisation reaches 1 per μm at 4.02 eV, and at 4.18 eV all of them do, a spread of 0.16 eV. The first polarisation lies at 39° from a and the last at 24° from a, 64° apart.", "Up to 11 eV, the mean ε₂, smoothed by 0.1 eV, has peaks of 2.5 at 6.7 eV and 1.9 at 9.4 eV.", "The remaining notes are on the crystal's structure and ground state.", "The crystal's relaxation moved far from the starting structure.", "The crystal's relaxation began in space group P-31c with 18 atoms in the primitive cell, and didn't keep that symmetry.", "The magnetic order is undecided, since the lowest states are too close to rank with confidence.", "The gap depends on the order: in r²SCAN+U and on the same k-points, another state, with opposed spins and no net moment, has a gap that is 0.13 eV wider."]}, "run_times": {"this_property": ["HSE06 single point with band energies (18 atoms, 30 k-points, bands at 5 k-points, spin-polarised): 61 s on 16 vCPUs (AMD EPYC).", "r²SCAN+U single point with independent-particle optics (18 atoms, 144 k-points, 154 bands, k·p interpolation between the k-points, spin-polarised): 91 s on 16 vCPUs (AMD EPYC).", "r²SCAN+U single point with independent-particle optics (18 atoms, 144 k-points, 1 k-point for the optics, 40 empty bands, spin-polarised): 72 s on 16 vCPUs (AMD EPYC).", "Together these used 60 vCPU-minutes."]}}